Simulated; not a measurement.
{"material": "amorphous SiO₂/largely crystalline HfO₂ with an oxide layer of 75% Ga and 25% La", "family": "dipole layers between amorphous silica and largely crystalline hafnia", "design": {"dopant": "Ga", "codopant": "La", "share": 25}, "added_cations_1e14_per_cm2": {"Ga": 5.44, "La": 1.81}, "method": "Learned potentials made this structure. NEP89 quenched the two films, and PET-MAD relaxed them, and then, with every mass set to 25 u, melted the middle of the stack at 5000 K, held it at 3200 K for 4.5 ps, cooled it to 1400 K in 9 ps and then to 100 K, and relaxed it. r²SCAN at 500 eV (PAW, Γ point, dipole correction) then relaxed it for up to 12 steps, towards 0.12 eV/Å. Atoms tagged 0 stayed where the potentials put them, and those tagged 2 moved as one body. The undoped stacks' and crystalline oxides' values were calculated beforehand in the DFT code, with the same PAW files. A threshold shift is the vacuum step of a blank, which is the same stack with a layer of HfO₂, less this stack's.", "check_against_measurements": "This method missed its check: for six elements, differences between mean shifts were 0.32 V off, where 0.25 was allowed and predicting no change gives 0.44. That supports a large change's direction, and not its size. The other quantities are unchecked. No measured shift was compared for Ga.", "limits": "There is no silicon channel, gate metal or fixed charge, and the layer was put at the interface by hand. The potentials have no explicit long-range electrostatics. PET-MAD's energies favour large dipoles more than r²SCAN's do, so it probably exaggerates differences between layers. The slab's free faces can set its gap. The melt's height is fixed by an assumed volume for each oxide, which the added thickness mostly repeats.", "note": "This is one small glass. Its step scatters from glass to glass by 0.6 to 1.2 V, depending on the layer, so only the mean of many is a prediction. A state's shares are as the DFT code divides it among the atoms, and another division would give other shares.", "zero_of_the_shifts": "The blank only adds HfO₂ to HfO₂, which should shift nothing, yet its vacuum step lies 0.26 ± 0.05 V from that of the stack with no layer, for an unknown cause. So the zero of these shifts is unsure by about that much, and those from the blank were mostly more negative than the measured ones. This layer's mean shift is negative from the blank and positive from the stack with no layer, so the calculation doesn't show which way it moves a threshold.", "threshold_shift_of_all_cells_V": {"mean": -0.151, "standard_error": 0.07, "cells": 128, "mean_from_the_stack_with_no_layer": 0.114}, "r2SCAN": {"vacuum_step_hafnia_less_silica_eV": -1.692, "slab_gap_eV": 3.815, "highest_filled_state_shares": {"Si": 0.0, "O": 0.96, "Hf": 0.02, "Ga": 0.02, "La": 0.0}, "lowest_empty_state_shares": {"Si": 0.0, "O": 0.39, "Hf": 0.61, "Ga": 0.0, "La": 0.0}, "threshold_shift_V": 0.296, "largest_force_left_eV_per_angstrom": 0.085, "dopants": {"Ga": {"effective_coordination_number": 3.82, "oxygen_bond_angstrom": 1.839, "share_of_its_oxygens_on_Si": 0.5, "share_of_its_oxygens_on_Hf": 0.45}, "La": {"effective_coordination_number": 4.55, "oxygen_bond_angstrom": 2.379, "share_of_its_oxygens_on_Si": 0.0, "share_of_its_oxygens_on_Hf": 0.9}}, "Si_O_Si_bridges": 41, "oxygens_on_one_Si": 14, "O_O_bonds": 0}, "structure_from_the_learned_potentials": {"cell_angstrom": [10.5, 10.5, 29.0], "elements": "Si O O Si O O O O O O O O O O Si O O O O Si O Si O Si O O O Si O O Si O Si Si O O O O O Si O O Si Si Si Si Si O O O O O O Si Si O O O Si Si Si Si O O O O O O Si Si O O O O Hf O O Hf Hf O O Hf O O O O O Hf Hf O O Hf Hf O O Hf O O O O O Hf O O O Hf Hf Hf O O Hf O O O Hf O O O O O O O O Hf O Hf Hf Hf Hf O O O O O O O O Hf Hf Hf Hf O O O Ga Ga O Ga Ga O O O Ga O O O La O O La O O O Ga", "tags": "10011111001101001000000010101101100110010001010000011001001111001111100122122122222111111222112121112121222112121222112211221121211122121222111111111111111111111111", "positions_angstrom": [[4.94, 5.56, 10.007], [6.033, 1.217, 6.413], [3.886, 8.082, 8.729], [0.114, 1.265, 16.539], [1.224, 1.26, 12.067], [1.437, 6.321, 11.953], [10.206, 0.415, 9.943], [4.863, 4.054, 10.708], [4.447, 2.524, 8.139], [1.002, 2.716, 5.376], [5.802, 6.297, 16.417], [7.547, 4.071, 11.15], [8.086, 0.843, 8.099], [1.57, 7.903, 9.912], [3.244, 1.565, 8.669], [6.092, 9.52, 7.945], [1.292, 3.771, 11.494], [9.304, 9.105, 8.148], [6.905, 5.936, 6.141], [1.547, 9.244, 5.98], [5.449, 5.414, 8.392], [9.769, 4.477, 8.609], [0.288, 3.91, 7.508], [2.596, 6.413, 6.103], [6.911, 1.611, 10.331], [10.462, 9.365, 5.701], [7.981, 9.739, 10.27], [6.982, 0.121, 7.115], [4.299, 0.048, 13.315], [3.364, 2.796, 12.59], [2.14, 1.703, 5.991], [5.782, 6.536, 11.002], [3.631, 9.073, 13.305], [4.805, 9.402, 8.916], [7.857, 9.764, 6.047], [8.945, 3.18, 9.187], [3.274, 8.34, 11.846], [8.753, 5.523, 7.918], [1.642, 5.239, 5.505], [2.193, 2.462, 11.519], [5.622, 3.816, 6.24], [9.032, 7.354, 6.084], [8.516, 5.862, 6.354], [4.713, 3.732, 12.295], [4.952, 2.414, 6.589], [10.172, 0.797, 11.539], [9.152, 8.893, 6.512], [4.192, 6.049, 6.083], [2.104, 0.169, 5.439], [2.278, 7.878, 5.398], [9.487, 4.816, 5.493], [2.79, 1.975, 10.136], [10.017, 10.171, 12.683], [5.515, 5.344, 6.756], [2.284, 7.912, 8.48], [5.376, 9.806, 10.396], [2.138, 6.531, 7.658], [2.01, 1.713, 7.627], [8.93, 10.321, 9.103], [2.486, 7.173, 11.049], [0.427, 5.141, 11.429], [8.094, 2.727, 10.5], [3.814, 0.082, 8.507], [1.738, 9.137, 7.583], [10.44, 5.251, 9.89], [9.17, 2.078, 11.61], [3.383, 6.07, 10.249], [4.384, 5.1, 13.121], [6.74, 0.059, 10.906], [0.465, 4.179, 5.918], [3.65, 2.209, 5.641], [6.904, 0.091, 12.484], [7.276, 10.003, 23.558], [2.028, 2.992, 23.575], [6.765, 8.309, 19.367], [2.028, 9.997, 23.563], [4.471, 6.489, 23.624], [2.794, 8.426, 19.455], [5.9, 2.992, 22.083], [9.715, 2.996, 23.621], [7.275, 2.999, 23.551], [0.655, 9.997, 22.091], [9.717, 6.499, 23.615], [0.819, 10.039, 19.843], [0.369, 4.844, 16.435], [8.609, 9.8, 19.571], [9.359, 2.319, 16.778], [4.459, 7.787, 16.498], [7.127, 4.501, 19.279], [2.028, 6.499, 23.573], [4.472, 2.987, 23.619], [0.657, 2.998, 22.1], [3.25, 4.721, 19.729], [8.676, 2.934, 19.35], [10.041, 4.747, 21.806], [4.842, 1.254, 19.17], [2.064, 8.245, 21.611], [6.799, 1.041, 17.945], [6.903, 3.894, 17.215], [6.07, 10.223, 20.028], [7.312, 8.246, 21.606], [10.346, 3.77, 18.251], [10.039, 8.248, 21.8], [7.105, 6.258, 13.561], [2.067, 4.749, 21.618], [8.57, 8.247, 23.188], [3.32, 1.24, 23.196], [7.859, 1.133, 19.608], [3.399, 2.606, 19.664], [7.314, 4.755, 21.602], [1.8, 1.287, 19.465], [4.471, 9.989, 23.622], [1.638, 4.924, 18.599], [9.717, 9.997, 23.614], [8.567, 1.247, 23.185], [7.311, 1.248, 21.6], [5.519, 9.303, 15.919], [4.95, 4.692, 18.661], [10.04, 1.25, 21.801], [4.784, 1.24, 21.8], [3.383, 10.404, 19.628], [5.925, 2.899, 12.976], [4.789, 4.743, 21.809], [3.32, 8.239, 23.197], [6.166, 2.749, 19.988], [1.338, 6.534, 17.248], [8.567, 4.747, 23.188], [9.943, 8.829, 18.355], [5.902, 9.993, 22.089], [0.693, 2.909, 20.006], [4.248, 1.161, 17.343], [2.628, 8.262, 17.459], [2.064, 1.252, 21.612], [4.788, 8.241, 21.806], [3.411, 6.638, 20.006], [7.277, 6.498, 23.567], [8.893, 5.222, 18.398], [0.658, 6.498, 22.097], [5.906, 6.493, 22.094], [3.323, 4.74, 23.202], [7.949, 4.605, 13.002], [8.066, 7.94, 17.951], [0.848, 7.515, 19.111], [6.584, 1.415, 15.22], [5.45, 6.652, 12.852], [0.932, 10.464, 13.799], [9.81, 5.096, 12.578], [5.182, 4.595, 16.823], [5.688, 0.45, 16.522], [6.528, 6.402, 19.972], [8.215, 3.949, 14.822], [1.128, 1.992, 17.619], [5.825, 1.082, 13.521], [0.692, 1.277, 15.032], [2.894, 6.28, 15.953], [4.54, 7.858, 13.96], [2.399, 4.408, 14.758], [10.246, 7.556, 16.667], [2.194, 9.241, 14.07], [8.336, 6.187, 16.27], [10.241, 10.314, 17.087], [4.978, 8.266, 18.456], [4.05, 3.685, 15.806], [7.685, 2.691, 16.023]]}, "structure_after_r2SCAN": {"cell_angstrom": [10.5, 10.5, 29.0], "elements": "Si O O Si O O O O O O O O O O Si O O O O Si O Si O Si O O O Si O O Si O Si Si O O O O O Si O O Si Si Si Si Si O O O O O O Si Si O O O Si Si Si Si O O O O O O Si Si O O O O Hf O O Hf Hf O O Hf O O O O O Hf Hf O O Hf Hf O O Hf O O O O O Hf O O O Hf Hf Hf O O Hf O O O Hf O O O O O O O O Hf O Hf Hf Hf Hf O O O O O O O O Hf Hf Hf Hf O O O Ga Ga O Ga Ga O O O Ga O O O La O O La O O O Ga", "tags": "10011111001101001000000010101101100110010001010000011001001111001111100122122122222111111222112121112121222112121222112211221121211122121222111111111111111111111111", "positions_angstrom": [[4.896, 5.503, 9.991], [6.033, 1.217, 6.413], [3.886, 8.082, 8.729], [-0.056, 0.953, 16.447], [1.142, 1.208, 12.058], [1.393, 6.276, 11.936], [10.179, 0.44, 9.92], [4.776, 3.985, 10.664], [4.447, 2.524, 8.139], [1.002, 2.716, 5.376], [5.628, 6.024, 16.316], [7.467, 4.047, 11.045], [8.086, 0.843, 8.099], [1.542, 7.878, 9.896], [3.244, 1.565, 8.669], [6.092, 9.52, 7.945], [1.244, 3.72, 11.549], [9.304, 9.105, 8.148], [6.905, 5.936, 6.141], [1.547, 9.244, 5.98], [5.449, 5.414, 8.392], [9.769, 4.477, 8.609], [0.288, 3.91, 7.508], [2.596, 6.413, 6.103], [6.872, 1.57, 10.268], [10.462, 9.365, 5.701], [7.977, 9.72, 10.259], [6.982, 0.121, 7.115], [4.219, -0.092, 13.29], [3.327, 2.651, 12.549], [2.14, 1.703, 5.991], [5.72, 6.45, 11.021], [3.567, 8.93, 13.273], [4.805, 9.402, 8.916], [7.857, 9.764, 6.047], [8.949, 3.163, 9.161], [3.258, 8.256, 11.79], [8.753, 5.523, 7.918], [1.642, 5.239, 5.505], [2.119, 2.392, 11.504], [5.622, 3.816, 6.24], [9.032, 7.354, 6.084], [8.516, 5.862, 6.354], [4.637, 3.642, 12.247], [4.952, 2.414, 6.589], [10.094, 0.772, 11.519], [9.152, 8.893, 6.512], [4.192, 6.049, 6.083], [2.104, 0.169, 5.439], [2.278, 7.878, 5.398], [9.487, 4.816, 5.493], [2.718, 1.943, 10.116], [9.922, 10.087, 12.591], [5.515, 5.344, 6.756], [2.284, 7.912, 8.48], [5.363, 9.77, 10.398], [2.138, 6.531, 7.658], [2.01, 1.713, 7.627], [8.918, 10.315, 9.094], [2.444, 7.102, 11.013], [0.38, 5.096, 11.443], [8.043, 2.7, 10.429], [3.814, 0.082, 8.507], [1.738, 9.137, 7.583], [10.449, 5.217, 9.892], [9.082, 2.054, 11.592], [3.332, 6.012, 10.194], [4.278, 4.98, 13.083], [6.725, 0.03, 10.88], [0.465, 4.179, 5.918], [3.65, 2.209, 5.641], [6.869, 0.069, 12.456], [7.094, 9.63, 23.442], [1.846, 2.619, 23.459], [6.6, 7.958, 19.253], [1.846, 9.624, 23.447], [4.289, 6.116, 23.508], [2.656, 8.054, 19.373], [5.718, 2.62, 21.967], [9.533, 2.623, 23.505], [7.093, 2.627, 23.435], [0.473, 9.625, 21.975], [9.535, 6.126, 23.499], [0.634, 9.688, 19.714], [0.209, 4.507, 16.359], [8.434, 9.468, 19.441], [9.187, 1.996, 16.679], [4.275, 7.503, 16.404], [6.961, 4.158, 19.164], [1.846, 6.126, 23.457], [4.29, 2.614, 23.503], [0.475, 2.626, 21.984], [3.082, 4.35, 19.63], [8.503, 2.583, 19.239], [9.859, 4.374, 21.69], [4.666, 0.901, 19.091], [1.882, 7.872, 21.495], [6.582, 0.729, 17.849], [6.766, 3.638, 17.084], [5.904, 9.863, 19.919], [7.13, 7.874, 21.49], [10.173, 3.431, 18.169], [9.857, 7.876, 21.684], [7.019, 6.038, 13.598], [1.885, 4.377, 21.502], [8.388, 7.875, 23.072], [3.138, 0.867, 23.08], [7.673, 0.791, 19.493], [3.229, 2.25, 19.62], [7.132, 4.382, 21.486], [1.64, 0.926, 19.357], [4.289, 9.617, 23.506], [1.469, 4.569, 18.52], [9.535, 9.625, 23.498], [8.385, 0.874, 23.069], [7.129, 0.875, 21.484], [5.299, 9.065, 15.898], [4.774, 4.324, 18.535], [9.858, 0.878, 21.685], [4.602, 0.868, 21.684], [3.216, 10.035, 19.546], [5.878, 2.817, 12.892], [4.607, 4.371, 21.692], [3.138, 7.866, 23.081], [6.001, 2.39, 19.882], [1.17, 6.188, 17.178], [8.385, 4.374, 23.072], [9.794, 8.504, 18.245], [5.72, 9.62, 21.973], [0.523, 2.539, 19.905], [3.996, 0.882, 17.285], [2.445, 7.925, 17.38], [1.882, 0.879, 21.496], [4.606, 7.868, 21.69], [3.263, 6.262, 19.931], [7.095, 6.126, 23.451], [8.734, 4.888, 18.327], [0.476, 6.125, 21.98], [5.724, 6.121, 21.978], [3.141, 4.368, 23.086], [7.881, 4.433, 12.929], [7.911, 7.597, 17.85], [0.678, 7.164, 19.025], [6.385, 1.225, 15.156], [5.381, 6.498, 12.863], [0.842, 10.273, 13.712], [9.732, 5.033, 12.556], [5.022, 4.312, 16.696], [5.451, 0.239, 16.415], [6.367, 6.049, 19.849], [8.149, 3.668, 14.701], [0.949, 1.65, 17.539], [5.699, 0.998, 13.444], [0.565, 1.047, 14.963], [2.737, 5.936, 15.893], [4.424, 7.685, 13.938], [2.241, 4.072, 14.699], [10.103, 7.231, 16.578], [2.111, 9.071, 14.006], [8.173, 5.9, 16.156], [10.063, 9.984, 16.941], [4.794, 7.909, 18.382], [3.965, 3.345, 15.646], [7.557, 2.444, 15.905]]}, "run_times": ["melt and quench of 2 cells with the learned potential PET-MAD, 64 runs (164 atoms): 2,254 to 5,695 s each on 4 vCPUs (AMD EPYC, Intel Xeon).", "r²SCAN relaxation, 128 runs (164 atoms): 129 to 1,368 s each on 16 vCPUs (AMD EPYC, Intel Xeon).", "HSE06 single point, 4 runs (164 atoms): 398 to 776 s each on 16 vCPUs (AMD EPYC)."]}